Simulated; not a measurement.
{"formula": "Hf6C5N", "space_group": "C2/m", "property": "surface energy and work function", "of": {"face": "(1 0 -1)", "termination": "Hf6C5N, with Hf6C5N at 2.31 Å beneath it as cut"}, "method": {"name": "r²SCAN on a slab", "program": "dft", "known_error": "In our r²SCAN tests, work functions were 0.2 eV too low on average and up to 0.7 (37 faces of 16 crystals), and five elements' mean surface energies within 21% of measurement; compounds' are untested."}, "notes": ["The surface stress is rough: in our test on one face of a metal, it went from 0.8 to 1.9 N/m with the mesh and the thickness.", "The cut breaks 37.4 Hf–Hf (3.26 to 3.28 Å), 15.6 Hf–C (2.30 to 2.31 Å) and 3.1 Hf–N (2.32 Å) bonds per nm², for the two new faces together.", "The slab is bare and stoichiometric. A learned potential (PET-OMat) chose its cut and starting positions, from which r²SCAN relaxed it. A reconstruction may have been missed, and no other thickness was tried.", "The values leave out spin–orbit coupling."], "structure": {"cell": {"a": 5.662, "b": 9.808, "c": 5.662, "beta": 109.45}, "sites": [["Hf", "4i", 0.2496, 0, 0.7515], ["Hf", "8j", 0.2494, 0.1671, 0.2495], ["C", "2a", 0, 0, 0], ["C", "4g", 0, 0.3333, 0], ["C", "4h", 0, 0.1671, 0.5], ["N", "2d", 0, 0.5, 0.5]], "relaxed_in": "r²SCAN", "starting_structure": "a calculated one from the Alexandria database", "slab": {"atoms": 60, "thickness_A": 11.6, "surface_cell": {"a": 6.54, "b": 9.81, "gamma": 90.0}}}, "values": {"surface_energy_J_per_m2": 1.8, "work_function_eV": 3.55, "tensile_surface_stress_averaged_over_directions_N_per_m": 3.2, "outer_atoms_move_out_from_slab_middle_A": {"Hf": -0.1, "C": -0.01, "N": -0.04}}, "ground_state": {"method": "r²SCAN", "program": "dft", "energy_above_hull_meV_per_atom": 0, "magnetic_order": "none"}, "run_times": {"this_property": ["The learned potential PET-OMat, first guess at the structure, which DFT may not use (12 atoms): 11 s on 4 vCPUs (AMD EPYC).", "The learned potential PET-OMat, screening and relaxations of candidate slabs, 3 runs (at most 112 atoms): from 20 s (1 face) to 6.5 min (17 faces) on 16 vCPUs, summing to 7.2 min.", "r²SCAN relaxation in a fixed cell, 3 runs (cell with vacuum, 5 steps): from 74 s (60 atoms, 20 k-points) to 95 s (36 atoms, 49 k-points) on 16 vCPUs (AMD EPYC), summing to 4.1 min.", "r²SCAN single point, 6 runs: from 51 s (12 atoms, 1,392 k-points) to 2.0 min (36 atoms, 100 k-points, cell with vacuum) on 16 vCPUs (AMD EPYC), summing to 9.1 min.", "Together these used 5.5 vCPU-hours.", "These runs were for 3 cuts of its faces together."]}}